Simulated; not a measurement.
{"formula": "Fe5SiB2", "space_group": "I4/mcm", "property": "Raman spectrum", "method": {"name": "harmonic modes at Γ, from force constants by displacements in r²SCAN", "program": "The DFT code, with our own scripts for the modes and their symmetries", "known_error": "In our tests on 8 metals, half of 23 measured Raman lines were met within 2.1%, but three were 13 to 15% off."}, "notes": ["The lines' areas aren't calculated.", "Scattering by magnons is left out.", "The k-points can move a metal's low modes far: in our tests a denser mesh raised one by half in one metal, and made a large imaginary one real in another.", "The remaining notes are on the crystal's structure and ground state.", "r²SCAN can give a metal moments that are too large, or that the real one lacks, and can choose the wrong order."], "caution": "Some of these results are doubtful; see the notes after them.", "structure": {"cell": {"a": 5.549, "c": 10.262}, "sites": [["Fe", "4c", 0, 0, 0], ["Fe", "16l", 0.1682, 0.6682, 0.1381], ["Si", "4a", 0, 0, 0.25], ["B", "8h", 0.3825, 0.8825, 0]], "relaxed_in": "r²SCAN", "starting_structure": "a calculated one from the Materials Project"}, "values": {"lines_allowed_by_symmetry": 13, "strongest_line_cm-1": null, "strongest_line_percent_of_area": null, "strongest_line_efficiency_1e-9_per_cm_per_sr": null, "total_efficiency_1e-9_per_cm_per_sr": null, "lines": [{"frequency_cm-1": 161, "symmetry": "Eg", "kinetic_energy_and_motion": "Fe 96%"}, {"frequency_cm-1": 196, "symmetry": "A1g", "kinetic_energy_and_motion": "Fe 99%"}, {"frequency_cm-1": 202, "symmetry": "Eg", "kinetic_energy_and_motion": "Fe 83%, Si 16%"}, {"frequency_cm-1": 210, "symmetry": "B2g", "kinetic_energy_and_motion": "Fe 100%"}, {"frequency_cm-1": 243, "symmetry": "B1g", "kinetic_energy_and_motion": "Fe 99%"}, {"frequency_cm-1": 244, "symmetry": "Eg", "kinetic_energy_and_motion": "Fe 99%"}, {"frequency_cm-1": 275, "symmetry": "B2g", "kinetic_energy_and_motion": "Fe 98%"}, {"frequency_cm-1": 283, "symmetry": "A1g", "kinetic_energy_and_motion": "Fe 99%"}, {"frequency_cm-1": 409, "symmetry": "Eg", "kinetic_energy_and_motion": "Si 79%, Fe 20%"}, {"frequency_cm-1": 512, "symmetry": "Eg", "kinetic_energy_and_motion": "B 98%; turns B₂ groups"}, {"frequency_cm-1": 555, "symmetry": "B1g", "kinetic_energy_and_motion": "B 99%; turns B₂ groups"}, {"frequency_cm-1": 626, "symmetry": "B2g", "kinetic_energy_and_motion": "B 98%; stretches B–B"}, {"frequency_cm-1": 627, "symmetry": "A1g", "kinetic_energy_and_motion": "B 98%; stretches B–B"}], "optical_modes_by_where_symmetry_allows_them": {"Raman": "3A1g + 2B1g + 3B2g + 5Eg", "infrared": "4A2u + 7Eu", "neither Raman nor infrared": "2A1u + 3A2g + 3B1u + B2u"}}, "ground_state": {"method": "r²SCAN", "program": "dft", "energy_above_hull_meV_per_atom": 0, "magnetic_order": "ferromagnetic"}, "notes_on_the_results": {"notes": ["In r²SCAN the crystal has no gap, so any laser would be in resonance.", "A separate calculation of its harmonic spectrum, by frozen waves, found no imaginary mode at its own wavevectors."]}, "run_times": {"this_property": ["r²SCAN finite-difference Γ-point phonons with their ground state (16 atoms, 600 k-points, spin-polarised): 11 min on 16 vCPUs (AMD EPYC)."]}}